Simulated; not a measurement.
{"formula": "YMoO3", "space_group": "Pnma", "property": "band gap and magnetic moments under pressure", "method": {"name": "r²SCAN+U (U = 2.7 eV on Mo), from cells of slightly less and more volume with the shape and atoms relaxed, at 0 K", "program": "dft", "known_error": "In our tests of r²SCAN on nine mostly stiff crystals without moments, the gap's dE/d ln V was on average 1.0 eV from the measured one and its dE/dP 7 meV per GPa, though a soft crystal's error per GPa can be many times that, and those tests say nothing of a magnet's slopes."}, "notes": ["The remaining notes are on the crystal's structure and ground state.", "The gap in r²SCAN+U may be too narrow, but a U on Mo or W can also open a gap in a crystal that is really a metal.", "r²SCAN+U can choose the wrong magnetic order, or give one to a crystal that really has none."], "caution": "The crystal's structure or ground state is in some doubt; see the notes after the results.", "values": {"gap_slope_with_pressure_meV_per_GPa": -24.8, "gap_slope_with_log_volume_eV": 4.48, "least_direct_gap_slope_with_log_volume_eV": 4.48, "log_moment_slope_with_log_volume": 0.31, "hydrostatic_bulk_modulus_GPa": 181}, "structure": {"cell": {"a": 5.802, "b": 7.851, "c": 5.432}, "sites": [["Y", "4c", 0.0679, 0.25, 0.4791], ["Mo", "4a", 0, 0, 0], ["O", "4c", 0.4348, 0.25, 0.6371], ["O", "8d", 0.1915, 0.5669, 0.6839]], "relaxed_in": "r²SCAN+U (U = 2.7 eV on Mo)", "starting_structure": "a calculated one from the Alexandria database"}, "ground_state": {"method": "r²SCAN+U", "program": "dft", "energy_above_hull_meV_per_atom": 0, "band_gap_eV": 3.16, "magnetic_order": "antiferromagnetic"}, "notes_on_the_results": {"notes": ["With 2% less and more volume (steps of 0.02 in ln V), and the shape and atoms relaxed, in the same magnetic order, the pressure changes by +3.76 and −3.47 GPa, which is a bulk modulus of 181 GPa. Each 1% of volume changes a by 0.13%, b by 0.50% and c by 0.37%.", "The r²SCAN+U gap changes by −91 meV when squeezed and by +89 meV when stretched, so dE/d ln V is 4.48 eV and dE/dP is −24.8 meV per GPa.", "The gap stays direct, so the least direct gap has nearly the same slope.", "The integral of the spin density's size, which is 0.56 μB per atom, changes by −0.63% when squeezed and by +0.63% when stretched, so d ln m/d ln V is 0.31.", "The remaining notes are on the crystal's structure and ground state.", "Learned potentials relaxed some other structures of this formula and put them higher, and DFT didn't calculate them, so one may still be lower."]}, "run_times": {"this_property": ["r²SCAN+U relaxation in a fixed cell, 8 runs (20 atoms, 160 k-points, spin-polarised): from 26 s (2 steps) to 59 s (4 steps) on 16 vCPUs (AMD EPYC), summing to 4.8 min.", "r²SCAN+U single point with band energies, 3 runs (20 atoms, 160 k-points, bands at 55 k-points, spin-polarised): 23 to 24 s each on 16 vCPUs (AMD EPYC), summing to 70 s.", "Together these used 95 vCPU-minutes."]}}